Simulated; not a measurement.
{"material": "amorphous Si₇₉N₁₆H₅ at 2.418 g/cm³", "family": "covalent amorphous films", "design": {"base": "Si", "second": "H", "second_percent": 5, "third": "N", "third_percent": 16, "fourth": null, "fourth_percent": 0, "packing": 99}, "nominal_atomic_percent": {"H": 5.0, "N": 16.0, "Si": 79.0}, "method": "One cell of this glass, which learned potentials quenched from the melt and DFT then relaxed. One cell's values scatter about the glass's. Springs hindered gas molecules from forming while it was hot, and where there is Si they also hinder any O from bonding to C or H. The density is an input. So fast a quench leaves far more dangling bonds than a real film has, and the composition may really crystallise or unmix. VASP then calculated the cells in r²SCAN+rVV10 at one k-point, without spin. A cell counts as relaxed if no force is over 0.15 eV/Å. A learned potential proposes how the ions follow a strain or a field, and directions in which it slides are pinned. That can leave one cell's modulus a fifth too high. The moduli are Voigt's averages, an upper bound. Neighbours are counted within 0.4 Å of the sum of their covalent radii but not across four-membered rings, and their means are over the atoms other than hydrogen. The mean bond length averages each kind of bond's median, and leaves out bonds to hydrogen. The formation energy is from the elements' crystals and molecules, whose runs had their own cutoff and k-meshes, with no correction. The electrons' responses are plain r²SCAN's. The spectrum is of independent electrons on a finer mesh, with the empty bands raised by HSE06's shift. The index is at 633 nm, from ε∞ in a finite field, with that spectrum's dispersion. A defect's absorption can pull a cell's index below √ε∞.", "check_against_measurements": {"summary": "Against measurements on deposited films, at their measured densities, this method's mean error, and its root-mean-square error in a change, were: Young's modulus 15% high and 31% (9 cases, and 4 with no value); index 31% high and 76% (10 cases, and 7 with no value); dielectric constant κ 4% low and 23% (13 cases, and 1 with no value). Over amorphous materials of all sorts, they were 1% high and 2% for 50 bond lengths, and 1% high and 13% for 53 coordination numbers. The index did no better than predicting no change. No formation energy or thermal conductivity was compared.", "properties": {"Young's modulus": {"bar": "missed, with an error in a change of 31%, against a bar of 22% and 143% for predicting no change", "least_change_taken_as_resolved": "37%"}, "dielectric constant κ": {"bar": "missed, with an error in a change of 23%, against a bar of 15% and 40% for predicting no change", "least_change_taken_as_resolved": "27%"}, "mean bond length": {"bar": "missed, with an error in a change of 2.7% among films, against a bar of 2% and 22% for predicting no change", "least_change_taken_as_resolved": "4%"}, "mean coordination number": {"bar": "missed, with an error in a change of 13% (15% among films), against a bar of 10% and 69% for predicting no change", "least_change_taken_as_resolved": "17%"}}, "failed": {"refractive index": "an error in a change of 76%, against a bar of 3.5% and 18% for predicting no change"}}, "atoms_in_the_cell": {"H": 5, "N": 17, "Si": 83}, "density_g_per_cm3": 2.418, "youngs_modulus_gpa": 120.25, "mean_coordination": 3.83, "mean_bond_length_angstrom": 2.201, "formation_energy_ev_per_atom": -0.024, "pressure_gpa": -0.015, "bulk_modulus_gpa": 83.173, "shear_modulus_gpa": 47.755, "hse06_gap_between_levels_at_gamma_ev": 0.331, "failures": ["It gave no response to a field. Its gap in r²SCAN is under 0.25 eV, which is too narrow for a finite field."], "structure_from_the_learned_potential": {"cubic_cell_side_angstrom": 12.091, "positions_angstrom": {"H": [[10.327, 9.735, 3.056], [7.082, 6.343, 7.176], [7.252, 10.175, 9.161], [7.016, 11.925, 9.388], [9.004, 10.197, 7.962]], "N": [[2.659, 7.541, 8.311], [4.543, 0.857, 1.714], [10.123, 6.935, 9.81], [2.216, 2.421, 2.477], [3.778, 3.037, 0.191], [10.095, 7.59, 7.173], [10.963, 5.053, 7.931], [3.781, 9.267, 12.073], [12.006, 4.923, 10.458], [0.397, 6.467, 4.288], [5.097, 11.521, 11.187], [7.13, 11.897, 1.399], [10.087, 11.916, 4.381], [7.549, 7.796, 9.853], [2.785, 10.233, 9.667], [4.934, 9.079, 9.407], [3.546, 9.618, 6.914]], "Si": [[4.476, 3.055, 5.039], [9.178, 8.371, 10.186], [0.374, 5.053, 8.794], [7.04, 8.349, 0.9], [5.085, 6.768, 6.002], [7.913, 1.654, 6.277], [4.999, 9.483, 1.223], [2.334, 10.554, 6.088], [9.981, 8.155, 5.543], [0.669, 0.907, 8.918], [8.72, 2.714, 10.368], [0.174, 9.575, 5.646], [6.584, 8.886, 8.916], [11.459, 10.291, 11.001], [8.185, 3.946, 5.588], [10.494, 4.192, 4.776], [7.317, 0.714, 2.913], [6.055, 4.802, 4.954], [2.579, 4.288, 6.27], [1.669, 9.319, 2.403], [9.213, 9.177, 0.348], [11.272, 6.396, 11.031], [9.73, 7.477, 2.144], [7.794, 5.111, 7.635], [2.293, 0.457, 7.218], [6.464, 8.668, 6.56], [0.589, 11.448, 2.146], [4.216, 10.093, 10.657], [7.57, 7.663, 3.05], [1.296, 7.939, 4.283], [3.576, 7.371, 4.279], [0.56, 8.279, 10.931], [5.435, 3.623, 0.024], [11.987, 4.295, 1.529], [2.76, 4.109, 11.332], [3.472, 6.128, 7.614], [4.976, 1.148, 3.429], [5.065, 5.807, 11.192], [5.007, 10.517, 6.5], [9.779, 6.241, 8.236], [8.378, 11.809, 4.761], [9.653, 1.335, 12.009], [0.892, 4.825, 4.705], [10.379, 11.206, 2.775], [1.986, 4.162, 2.735], [10.238, 10.147, 8.849], [8.843, 2.329, 1.999], [3.889, 9.42, 3.219], [1.024, 7.342, 8.83], [8.785, 11.446, 0.906], [10.25, 5.683, 0.833], [6.446, 2.512, 10.368], [11.488, 8.584, 7.658], [1.111, 3.034, 7.667], [6.246, 5.647, 2.851], [0.915, 1.43, 5.591], [2.323, 8.371, 0.334], [1.522, 0.28, 0.181], [10.754, 6.538, 4.079], [8.004, 9.262, 4.904], [4.071, 11.31, 4.532], [11.329, 11.837, 5.614], [5.725, 0.404, 9.869], [1.442, 11.175, 10.252], [5.48, 11.693, 0.843], [3.154, 1.736, 1.14], [0.482, 3.647, 11.473], [3.84, 5.749, 2.549], [8.478, 4.819, 11.673], [5.982, 3.732, 8.471], [10.939, 3.568, 7.054], [7.137, 6.768, 11.218], [0.953, 1.469, 3.27], [5.682, 2.115, 6.81], [11.904, 1.468, 11.204], [10.786, 0.166, 7.914], [3.425, 9.069, 8.507], [10.952, 2.766, 2.974], [4.598, 0.369, 7.81], [9.411, 2.034, 8.084], [3.175, 6.199, 0.363], [7.263, 4.046, 1.444], [4.104, 4.787, 9.371]]}}, "structure_relaxed_by_dft": {"cubic_cell_side_angstrom": 12.091, "positions_angstrom": {"H": [[10.306, 9.718, 3.065], [7.085, 6.349, 7.191], [7.218, 10.203, 9.093], [7.03, 11.985, 9.287], [8.976, 10.331, 8.145]], "N": [[2.652, 7.539, 8.299], [4.545, 0.849, 1.678], [10.12, 6.901, 9.817], [2.212, 2.409, 2.456], [3.767, 3.032, 0.18], [10.067, 7.539, 7.18], [11.002, 4.995, 7.949], [3.753, 9.306, 12.06], [12.035, 4.973, 10.503], [0.395, 6.449, 4.333], [5.154, 11.498, 11.158], [7.133, 11.907, 1.387], [10.094, 11.921, 4.357], [7.552, 7.839, 9.882], [2.811, 10.259, 9.635], [4.935, 9.062, 9.395], [3.517, 9.622, 6.896]], "Si": [[4.479, 3.058, 5.024], [9.212, 8.347, 10.204], [0.404, 5.125, 8.835], [7.014, 8.334, 0.894], [5.079, 6.764, 5.994], [7.892, 1.638, 6.311], [4.986, 9.481, 1.211], [2.277, 10.549, 6.107], [9.929, 8.084, 5.552], [0.69, 0.991, 8.963], [8.707, 2.692, 10.371], [0.147, 9.524, 5.649], [6.581, 8.892, 8.897], [11.512, 10.41, 10.976], [8.193, 3.927, 5.578], [10.555, 4.117, 4.844], [7.297, 0.742, 2.901], [6.062, 4.798, 4.948], [2.595, 4.275, 6.27], [1.649, 9.277, 2.374], [9.196, 9.156, 0.374], [11.275, 6.427, 11.069], [9.743, 7.491, 2.144], [7.786, 5.104, 7.637], [2.266, 0.506, 7.185], [6.428, 8.674, 6.554], [0.601, 11.406, 2.129], [4.232, 10.093, 10.637], [7.573, 7.669, 3.038], [1.282, 7.925, 4.276], [3.564, 7.388, 4.293], [0.544, 8.319, 10.913], [5.435, 3.614, 0.029], [12.003, 4.311, 1.568], [2.752, 4.108, 11.322], [3.488, 6.135, 7.618], [4.952, 1.146, 3.407], [5.058, 5.794, 11.176], [4.974, 10.535, 6.476], [9.799, 6.176, 8.242], [8.377, 11.836, 4.741], [9.634, 1.336, 12.042], [0.88, 4.792, 4.738], [10.392, 11.188, 2.755], [2.007, 4.157, 2.777], [10.278, 10.143, 8.896], [8.841, 2.361, 2.021], [3.864, 9.408, 3.195], [1.015, 7.394, 8.823], [8.789, 11.434, 0.904], [10.248, 5.673, 0.858], [6.43, 2.507, 10.359], [11.452, 8.571, 7.662], [1.225, 3.135, 7.862], [6.267, 5.664, 2.853], [0.892, 1.425, 5.529], [2.314, 8.363, 0.298], [1.519, 0.263, 0.165], [10.76, 6.511, 4.07], [7.989, 9.252, 4.91], [4.001, 11.309, 4.509], [11.354, 11.802, 5.577], [5.734, 0.4, 9.836], [1.496, 11.24, 10.186], [5.491, 11.678, 0.825], [3.143, 1.72, 1.114], [0.479, 3.667, 11.502], [3.841, 5.779, 2.544], [8.488, 4.822, 11.652], [5.975, 3.726, 8.455], [11.039, 3.46, 7.097], [7.126, 6.753, 11.208], [0.934, 1.449, 3.23], [5.659, 2.108, 6.8], [11.868, 1.482, 11.286], [10.862, 0.164, 7.89], [3.431, 9.062, 8.493], [10.963, 2.758, 2.99], [4.575, 0.367, 7.803], [9.423, 1.981, 8.092], [3.173, 6.207, 0.349], [7.258, 4.052, 1.431], [4.086, 4.771, 9.36]]}}, "run_times": ["melt and quenches on learned NEPs in LAMMPS, and an anneal on PET-MAD-S 1.6, 6 runs (104 to 105 atoms): 4,062 to 5,066 s each on 4 vCPUs (AMD EPYC).", "r²SCAN+rVV10 relaxation in VASP, 6 runs (104 to 105 atoms): 424 to 1,007 s each on 16 vCPUs (AMD EPYC, Intel Xeon).", "r²SCAN response to a field in VASP, 3 runs (104 to 105 atoms): 1,109 to 3,440 s each on 16 vCPUs (AMD EPYC, Intel Xeon).", "r²SCAN+rVV10 force constants in VASP, 3 runs (104 to 105 atoms): 529 to 1,069 s each on 16 vCPUs (AMD EPYC, Intel Xeon).", "r²SCAN+rVV10 elastic constants in VASP, 6 runs (104 to 105 atoms): 894 to 1,395 s each on 16 vCPUs (AMD EPYC, Intel Xeon).", "HSE06 levels in VASP, 4 runs (104 to 105 atoms): 100 to 138 s each on 16 vCPUs (AMD EPYC, Intel Xeon).", "r²SCAN optical spectrum in VASP, 4 runs (104 to 105 atoms): 649 to 1,624 s each on 16 vCPUs (AMD EPYC).", "r²SCAN response to a field in VASP, with no result: 56 s on 16 vCPUs (Intel Xeon)."]}